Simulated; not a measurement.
{"formula": "NbAuAl", "space_group": "I4mm", "property": "plasma frequency and Fermi velocity", "method": {"name": "r²SCAN", "program": "The DFT code and BoltzTraP2 26.3.1", "known_error": "In our tests on 28 metals, its plasma frequencies missed the measured ones by 13% in the median and were mostly too high, most of all in the magnets Fe and FeSn, at 1.7 and 2.6 times the measured."}, "notes": ["BoltzTraP2 interpolated the bands from 918 irreducible k-points. The sums over the Fermi surface are at 300 K, without spin–orbit coupling. The plasma frequency is Drude's, unscreened. All electrons are taken to have one mean free path λ, which isn't calculated. Correlations that make electrons heavier are left out."], "structure": {"cell": {"a": 2.992, "c": 11.097}, "sites": [["Nb", "2a", 0, 0, 0], ["Au", "2a", 0, 0, 0.3158], ["Al", "2a", 0, 0, 0.6681]], "relaxed_in": "r²SCAN", "starting_structure": "a calculated one from the Alexandria database"}, "values": {"plasma_frequency_eV": 4.14, "rms_fermi_velocity_1e5_m_per_s": 4.15, "resistivity_times_mean_free_path_1e-16_ohm_m2": 13.1, "lowest_plasma_frequency_eV": 2.81, "highest_plasma_frequency_eV": 4.66, "resistivity_times_mean_free_path_along_best_axis_1e-16_ohm_m2": 10.4, "resistivity_times_mean_free_path_along_worst_axis_1e-16_ohm_m2": 26.5}, "ground_state": {"method": "r²SCAN", "program": "dft", "energy_above_hull_meV_per_atom": 70, "magnetic_order": "none"}, "notes_on_the_results": {"notes": ["The plasma frequency is 4.66 eV in the ab plane and 2.81 along c, with a root mean square of 4.14. On their own k-mesh, these sums have 0.63 states per eV and atom at the Fermi level.", "The resistivity times λ is 10.4 × 10⁻¹⁶ Ω m² in the ab plane and 26.5 along c, with a harmonic mean of 13.1."]}, "run_times": {"this_property": ["r²SCAN single point with band energies, 5 runs (3 atoms, 972 k-points): from 8 s (bands at 161 k-points) to 22 s (bands at 918 k-points) on 4 vCPUs (Intel Xeon), summing to 78 s.", "BoltzTraP2, band interpolation and Boltzmann transport, 3 runs (3 atoms, 3 bands): from 12 s (161 irreducible k-points) to 18 s (918 irreducible k-points) on 4 vCPUs (AMD EPYC), summing to 44 s.", "Together these used 8.1 vCPU-minutes."]}}